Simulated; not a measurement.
{"formula": "Sr2RhSi3", "space_group": "Fmmm", "property": "optical response and colour of a metal", "method": {"name": "r²SCAN", "program": "dft", "known_error": "In our tests on 21 metals, its reflectance near 633 nm missed the measured one by 4 percentage points in the median, but by 19 to 28 in copper, TiN and AuAl₂, and in an earlier test by 38 in VN."}, "notes": ["The spectrum is that of independent particles, without local fields or spin–orbit coupling. The free electrons' damping isn't calculated, but taken as 0.1 eV. The transitions between bands are smeared by 0.1 eV, and their lifetimes, which would smooth peaks and dips, are left out.", "The lowest plasmon is taken as the first energy at which ε₁ rises through zero with an ε₂ under 2, or under 5 if that zero is sharp. The strongest peak of energy loss can lie far higher. Over 8 eV ε₁ often grazes zero, so the plasmon can be many eV wide, and another zero could have counted. Its energy hasn't been tested against measurement."], "structure": {"cell": {"a": 8.242, "b": 9.419, "c": 14.272}, "sites": [["Sr", "8f", 0.25, 0.25, 0.25], ["Sr", "8h", 0, 0.2466, 0], ["Rh", "8i", 0, 0, 0.1665], ["Si", "8i", 0, 0, 0.3299], ["Si", "16n", 0.2454, 0, 0.0851]], "relaxed_in": "r²SCAN", "starting_structure": "a calculated one from the Alexandria database"}, "values": {"unscreened_plasma_energy_of_free_electrons_eV": 3.56, "least_unscreened_plasma_energy_over_polarisations_eV": 0.97, "polarisation_of_plasmon_and_onset": "along c", "lowest_plasmon_eV": 12.95, "interband_onset_eV": null, "reflectance_percent": {"450 nm": 37, "550 nm": 38, "633 nm": 49, "650 nm": 50}, "permittivity_at_633_nm": {"ε1": -1.3, "ε2": 8.0}, "dip_in_reflectance": {"wavelength_nm": 520, "reflectance_percent": 36}, "interband_ε2": {"0.5 eV": 46, "0.75 eV": 39, "1 eV": 22, "1.25 eV": 13, "1.5 eV": 11, "2 eV": 7.4, "3 eV": 10, "5 eV": 4.8}, "plasmonic_quality_−ε1/ε2_at_633_nm": 0.17, "colour_CIELAB": {"L*": 70, "a*": 8, "b*": 4, "C*": 9}, "sunlight_absorbed_by_an_opaque_piece_percent": 49, "daylight_through_a_10_nm_film_percent": 46, "width_of_hyperbolic_range_eV": 0.3, "absorption_of_a_small_sphere_in_water_um2_per_um3": {"400 to 700 nm": 20, "700 to 1350 nm": 5.4}, "mean_interband_ε2_from_800_to_2500_nm": 24}, "ground_state": {"method": "r²SCAN", "program": "dft", "energy_above_hull_meV_per_atom": 55, "magnetic_order": "none"}, "notes_on_the_results": {"notes": ["A reflectance is a flat surface's at normal incidence, and the colour is that of its mirror reflection in daylight. They and ε are means over polarisations. The film is free-standing, and the sunlight is AM1.5G. The sphere is far smaller than the wavelength, and a value for a range is a mean over photon energy. The dip is the lowest clear local minimum from 390 to 750 nm, and its place is only rough.", "The crystal is so anisotropic that the film is calculated from the whole tensor of ε, and not from its mean. The film's value is the daylight that passes through flat grains which are much wider than the wavelength, averaged over all their orientations, for unpolarised light that falls face on. A single crystal 10 nm thick would pass 41 to 51%, depending on its orientation. A film whose grains are far smaller than its thickness would pass 47%, by Bruggeman's effective medium. We haven't tested either model of the grains against a measured film, and grains of a size between them can give a value outside both.", "The free electrons' plasma energy is 3.56 eV (4.3 along a, 1.0 along b and 4.3 along c). The plasmon is given for light polarised along c, where the crystal conducts best. That polarisation's ε₁ first rises through zero at 2.34 eV, but with an ε₂ of 6.3 that is too damped to count as a plasmon. The lowest zero that is sharp, or has little loss, is the plasmon at 12.95 eV.", "Up to 8 eV, the mean ε₂ of the transitions between bands has local peaks of 11 at 3.2 eV and 6.0 at 5.6 eV. For light polarised along c, the ε₂ of the transitions between bands is already over 1 at 0.3 eV, the lowest energy that is looked at, so no onset is given. A clear window, in which it stays under 1 just above the plasmon, is looked for only where the plasmon lies under 5 eV.", "At 633 nm, by axis, ε is −4.0 + 8.6i along a, 8.2 + 6.0i along b and −8.2 + 9.4i along c. Depending on the polarisation, it reflects 52% along a, 30% along b and 64% along c, a contrast of 35 points by the unrounded values.", "Between 0.5 and 5 eV, a small sphere of it in water absorbs with its most prominent peak at 4.80 eV, where its cross-section for each volume is 78 μm² per μm³ and ε is −1.4 + 4.4i for the polarisation that absorbs most. The sphere's plasmon needs ε₁ near −3.5 and a small ε₂.", "From 0.99 eV to 1.29 eV the crystal is hyperbolic: ε₁ is negative for one polarisation and positive for another, and in both larger in size than ε₂. The loss matters least at 1.16 eV, where ε is −23 + 24i along a, 9.5 + 3.3i along b and −24 + 19i along c. Its lower end is set by the negative ε₁, and just beyond it ε is −34 + 34i along c. Its upper end is set by the negative ε₁, and just beyond it ε is −15 + 15i along c."]}, "run_times": {"this_property": ["r²SCAN single point with independent-particle optics (12 atoms, 243 k-points, 159 bands, k·p interpolation between the k-points): 1.9 min on 4 vCPUs (AMD EPYC)."]}}